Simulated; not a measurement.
{"formula": "La2PdO4", "space_group": "I4/mmm", "property": "relaxed structure and formation energy", "method": {"name": "r²SCAN", "program": "dft", "known_error": "On oxides and halides in our tests, it missed measured formation enthalpies by 0.07 eV per atom and volumes by 1% on average. Its competing phases and elements may have used any of our builds. Put on one zero, their energies agreed within 0.13 meV per atom in nine of ten, but about one magnetic run in fifty ended in another state."}, "notes": ["A learned potential took the relaxation's first steps, and DFT finished it. No distortion of lower symmetry was looked for, except any that an order of spins or orbitals brings, so the crystal may be unstable against one.", "The hull is built from a list of measured and predicted phases of these elements, in the same method. Most of those were relaxed by a learned potential and then loosely by DFT, which in a few left the potential's cell as it was.", "In our tests the cohesive energies of 22 transition metals missed by 0.4 eV per atom on average, and a compound carries its elements' errors in proportion.", "The states at the Fermi level are averaged over about 0.1 eV.", "A label such as O1 counts that element's sites, in the structure's order.", "The formation energy is relative to double hcp La, fcc Pd (ferromagnetic in r²SCAN, unlike the real metal; the moments lower that metal by about 10 meV per Pd atom) and O₂ molecules.", "A real form can lie above another if it is made at high pressure or temperature. DFT can also misrank two forms, as r²SCAN puts rutile above anatase, and hcp Co above bcc."], "values": {"formation_energy_eV_per_atom": -2.818, "energy_above_hull_meV_per_atom": 43, "cohesive_energy_eV_per_atom": 6.15, "band_gap_eV": 0.0, "states_at_fermi_level_per_eV_per_atom": 0.39, "unenhanced_sommerfeld_coefficient_mJ_per_K2_per_mol_of_atoms": 0.91, "density_g_per_cm3": 7.16, "volume_Å3_per_atom": 14.86, "magnetic_order": "none", "dimensions_of_bonding": 3, "is_polar": false, "nearest_neighbours_Å": {"Pd–O": 2.03, "La–O": 2.39}, "neighbours": {"La": "8 O (4 at 2.39 and 4 at 2.78 Å) [LaO₈ cube]", "Pd": "4 O at 2.03 Å [PdO₄ square]", "O1": "2 Pd at 2.03 Å (180° apart) and 4 La at 2.78 Å", "O2": "4 La at 2.39 Å"}, "shortest_distances_of_other_pairs_Å": {"La–Pd": 3.44, "La–La": 3.79}, "lowest_mixture_of_other_formulas": [{"formula": "La4PdO7", "space_group": "P-1", "share_of_atoms": 0.571, "formation_energy_eV_per_atom": -3.205, "structure_is_by_analogy": true}, {"formula": "La2Pd2O5", "space_group": "P4_2/m", "share_of_atoms": 0.429, "formation_energy_eV_per_atom": -2.401, "structure_is_from": "the Materials Project"}], "energy_above_that_mixture_meV_per_atom": 43}, "measured": ["Measured at an unlisted temperature: a = 4.055 Å and c = 12.620 Å (Attfield and Férey, Journal of Solid State Chemistry, 1989; COD 1000483). The relaxed volume is 0.2% larger. In the measured cell, the relaxed fractional coordinates put every atom within 0.03 Å of its measured place.", "Measured: density 7.177 g/cm³ (powder, X-ray).", "Measured: volume 14.82 Å³/atom (diffraction)."], "structure": {"cell": {"a": 4.065, "c": 12.587}, "sites": [["La", "4e", 0, 0, 0.3493], ["Pd", "2a", 0, 0, 0], ["O", "4c", 0, 0.5, 0], ["O", "4d", 0, 0.5, 0.25]], "relaxed_in": "r²SCAN", "before_relaxation": {"source": "a measured one from the Crystallography Open Database", "space_group": "I4/mmm", "cell": {"a": 4.055, "c": 12.62}, "sites": [["La", "4e", 0, 0, 0.351], ["Pd", "2a", 0, 0, 0], ["O", "4c", 0, 0.5, 0], ["O", "4d", 0, 0.5, 0.25]]}}, "notes_on_the_results": {"notes": ["Through its 8 O, La shares a face with 1 La, edges with 8 La and 4 Pd, and corners with 4 La. Through its 4 O, Pd shares edges with 8 La, and corners with 4 Pd (Pd–O–Pd 180°).", "Another structure of this formula, one from Alexandria in space group Cmce, lies 18 meV per atom below the crystal. That structure has a formation energy of −2.836 eV per atom and 15.1 Å³ per atom, and is listed with 14 atoms in its primitive cell. On its own mesh of k-points, that structure's gap is 0.4 eV in r²SCAN (a full calculation, which looks between those k-points, may find it up to 1 eV narrower, or closed).", "The La₄PdO₇ in the mixture lies 6 meV per atom below a measured form, which is in space group C2/m (COD 1000484).", "The relaxed crystal is itself among the listed phases, one from the Materials Project, and the Materials Project or the COD lists a sample in its space group.", "No lower state came from starting with parallel or opposed spins. The relaxation ended with a net 0.10 μB in its cell of 7 atoms, which counts as only a trace, so the final run had no spin."]}, "run_times": {"relaxation_and_ground_state": ["r²SCAN single point, 9 runs: from 6 s (7 atoms, 200 k-points, light settings) to 15 s (14 atoms, 128 k-points, spin-polarised, light settings) on 4 vCPUs (AMD EPYC), summing to 88 s.", "r²SCAN single point (14 atoms, 144 k-points, spin-polarised, light settings): 9 s on 16 vCPUs (AMD EPYC).", "r²SCAN relaxation, 2 runs (7 atoms, 400 k-points, spin-polarised): 7 s (6 steps) and 8 s (5 steps) on 16 vCPUs (AMD EPYC).", "r²SCAN single point with band energies (7 atoms, 400 k-points, bands at 184 k-points): 13 s on 4 vCPUs (AMD EPYC).", "Together these used 13 vCPU-minutes."]}}